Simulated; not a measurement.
{"formula": "Ti3VTe8", "space_group": "R-3m", "property": "relaxed structure and formation energy", "method": {"name": "r²SCAN+rVV10", "program": "dft", "known_error": "On layered crystals in our tests, it missed measured formation enthalpies by 0.08 eV per atom and volumes by 1.9% on average. Its competing phases and elements may have used any of our builds. Put on one zero, their energies agreed within 0.13 meV per atom in nine of ten, but about one magnetic run in fifty ended in another state."}, "notes": ["A learned potential took the relaxation's first steps, and DFT finished it. No distortion of lower symmetry was looked for, except any that an order of spins or orbitals brings, so the crystal may be unstable against one.", "The values with spin–orbit coupling rest on a further run, with no atom moved and the spins started along c. All the others leave it out.", "The hull is built from a list of measured and predicted phases of these elements, in the same method. Most of those were relaxed by a learned potential and then loosely by DFT, which in a few left the potential's cell as it was.", "In our tests the cohesive energies of 22 transition metals missed by 0.4 eV per atom on average, and a compound carries its elements' errors in proportion.", "The states at the Fermi level are averaged over about 0.1 eV.", "A label such as Te1 counts that element's sites, in the structure's order.", "The formation energy is relative to ω-Ti (lower in r²SCAN+rVV10 than its usual form), bcc V and trigonal Te.", "r²SCAN+rVV10 can give a metal moments that are too large, or that the real one lacks, and can choose the wrong order."], "caution": "Some of these results are doubtful; see the notes after them.", "values": {"formation_energy_eV_per_atom": -0.722, "energy_above_hull_meV_per_atom": 37, "cohesive_energy_eV_per_atom": 4.03, "band_gap_eV": 0.0, "states_at_fermi_level_per_eV_per_atom": 0.44, "unenhanced_sommerfeld_coefficient_mJ_per_K2_per_mol_of_atoms": 1.05, "density_g_per_cm3": 6.03, "volume_Å3_per_atom": 27.89, "magnetic_order": "ferromagnetic", "kind_of_order_is_decided_in_this_method": false, "net_moment_μB_per_formula_unit": 1.7, "formation_energy_with_spin_orbit_eV_per_atom": -0.72, "band_gap_with_spin_orbit_eV": 0.0, "states_at_fermi_level_with_spin_orbit_per_eV_per_atom": 0.53, "dimensions_of_bonding": 2, "is_polar": false, "nearest_neighbours_Å": {"V–Te": 2.75, "Ti–Te": 2.76}, "neighbours": {"Ti": "6 Te at 2.76 Å [TiTe₆ octahedron, angles 85 to 95°]", "V": "6 Te at 2.75 Å [VTe₆ octahedron, angles 85 to 95°]", "Te1": "3 Ti at 2.76 Å", "Te2": "1 V at 2.75 Å and 2 Ti at 2.76 Å"}, "shortest_distances_of_other_pairs_Å": {"Ti–Ti": 3.73, "Ti–V": 3.73}, "lowest_mixture_of_other_formulas": [{"formula": "TiTe2", "space_group": "P-3m1", "share_of_atoms": 0.75, "formation_energy_eV_per_atom": -0.83, "structure_is_from": "the Materials Project"}, {"formula": "VTe2", "space_group": "Pa-3", "share_of_atoms": 0.25, "formation_energy_eV_per_atom": -0.547, "structure_is_by_analogy": true}], "energy_above_that_mixture_meV_per_atom": 37}, "structure": {"cell": {"a": 7.47, "c": 20.783}, "sites": [["Ti", "9d", 0.5, 0, 0.5], ["V", "3b", 0, 0, 0.5], ["Te", "6c", 0, 0, 0.2499], ["Te", "18h", 0.1658, 0.8342, 0.5824]], "relaxed_in": "r²SCAN+rVV10", "before_relaxation": {"source": "a calculated one from the Alexandria database", "space_group": "C2/m", "cell": {"a": 12.864, "b": 7.428, "c": 8.487, "beta": 120.86}, "sites": [["Ti", "2a", 0, 0, 0], ["Ti", "4e", 0.25, 0.25, 0], ["V", "2b", 0, 0.5, 0], ["Te", "4i", 0.2485, 0, 0.2422], ["Te", "4i", 0.2543, 0, 0.7611], ["Te", "8j", 0.0016, 0.2527, 0.7611]]}}, "notes_on_the_results": {"notes": ["The crystal's relaxation began in space group C2/m with 12 atoms in the primitive cell, and ended within 0.03 Å of the higher symmetry of space group R-3m.", "Through its 6 Te, Ti shares edges with 4 Ti and 2 V. Through its 6 Te, V shares edges with 6 Ti.", "The strongest bonds, judged by their lengths, form layers, and the shortest contact between those is Te–Te at 4.09 Å.", "No other structure of this formula was found to lie lower.", "The magnetic order is undecided, since the lowest states are too close to rank with confidence."]}, "run_times": {"relaxation_and_ground_state": ["The learned potential PET-OMat, first guess at the structure, which DFT may not use (12 atoms): 9 s on 4 vCPUs (AMD EPYC).", "r²SCAN+rVV10 single point (12 atoms, 3×3×3 k-mesh, spin-polarised): 25 s on 4 vCPUs (AMD EPYC).", "r²SCAN+rVV10 single point, 8 runs (light settings): from 10 s (12 atoms, 135 k-points) to 50 s (24 atoms, 72 k-points, spin-polarised) on 16 vCPUs (AMD EPYC), summing to 3.1 min.", "r²SCAN+rVV10 relaxation, 7 runs (spin-polarised): from 47 s (12 atoms, 5×5×5 k-mesh, 7 steps) to 3.1 min (24 atoms, 75 k-points, 6 steps) on 16 vCPUs (AMD EPYC), summing to 11 min.", "r²SCAN+rVV10 single point with band energies (12 atoms, 288 k-points, bands at 213 k-points, spin-polarised): 69 s on 16 vCPUs (AMD EPYC).", "r²SCAN+rVV10 single point with density of states (12 atoms, 60 k-points, 480-point k-mesh for the density of states, spin-polarised): 31 s on 16 vCPUs (AMD EPYC).", "r²SCAN+rVV10+SOC single point with density of states (12 atoms, 60 k-points, 480-point k-mesh for the density of states): 2.0 min on 16 vCPUs (AMD EPYC).", "Together these used 4.9 vCPU-hours."]}}